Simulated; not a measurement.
{"formula": "HfMo2O8", "space_group": "P-31c", "property": "point defect", "of": {"defect": "interstitial H"}, "method": {"name": "DD-RSH-CAM supercell at one k-point, with the atoms held where r²SCAN+rVV10 left them after a search in PBEsol, and corrected for its size", "program": "VASP 6.6.1, with our DFT code for the band gap and the permittivities, and pydefect 0.10.1 for the correction", "known_error": "This sort of defect wasn't checked systematically, but donors' levels deeper than 0.1 eV were 0.4 eV from measured ones on average, and anion vacancies' 0.2 eV."}, "notes": ["Charges from +1 to −3 were calculated, in a supercell of 66 atoms whose images lie 10.1 Å apart. There, at one mean-value k-point, away from Γ, VASP relaxed 17 defect structures with PBEsol, and then, with r²SCAN+rVV10, the best at each charge that the defect held. A relaxation stops, often at its first step in the second functional, once it is predicted to gain under 4 meV more in the first or 8 meV in the second, and that gain is counted. One that runs out of steps may have up to 50 meV left. The size correction (after Kumagai and Oba) uses a static permittivity of 7.2 to 13.3 by axis.", "A charge more negative than −1 would be unusual for this defect, and isn't counted. Its last electrons may be trapped on the host's atoms beside it.", "Each charge's spin was chosen at a k-point that splits degenerate levels, and in PBEsol unless another came close there, so a higher one may be the true one. Only its likeliest places were calculated, so a lower one may have been missed. Only the nearest neighbours are listed, so longer bonds may be left out.", "The remaining notes are on the crystal's structure and ground state.", "A real form can lie above another if it is made at high pressure or temperature. DFT can also misrank two forms, as r²SCAN puts rutile above anatase, and hcp Co above bcc.", "In a wide-gap oxide of Ti, V, Nb, Ta, Mo or W, the gap in r²SCAN+rVV10 is typically 0 to 15% below the measured edge of absorption, by our tests."], "caution": "Some of these results are doubtful; see the notes after them.", "structure": {"cell": {"a": 10.069, "c": 11.401}, "sites": [["Hf", "2b", 0, 0, 0], ["Hf", "4f", "1/3", "2/3", 0.0296], ["Mo", "12i", 0.0166, 0.3429, 0.6529], ["O", "12i", 0.0052, 0.1693, 0.1047], ["O", "12i", 0.0514, 0.3643, 0.8001], ["O", "12i", 0.1634, 0.4966, 0.1307], ["O", "12i", 0.1618, 0.5008, 0.5721]], "relaxed_in": "r²SCAN+rVV10", "starting_structure": "a calculated one from the Materials Project"}, "values": {"host_band_gap_eV": 6.24, "stable_charges": [1, 0], "further_charges_may_be_stable": true, "transition_levels": [{"charges": "+1/0", "above_valence_band_eV": 4.54, "below_conduction_band_eV": 1.7}]}, "ground_state": {"method": "r²SCAN+rVV10", "program": "our DFT code", "energy_above_hull_meV_per_atom": 22, "magnetic_order": "none"}, "notes_on_the_results": {"notes": ["VASP then ran DD-RSH-CAM on five of the defect's structures and on the perfect cell, with the atoms held. Those are the states that were stable in r²SCAN or might become so, and the hybrid hasn't tested any other charge. The valence-band top is the perfect cell's highest level, moved by r²SCAN's step from its k-point to the true top, and the gap of 6.2 eV is DD-RSH-CAM's by our DFT code. These values leave out spin–orbit coupling, which narrows the ground state's gap by 0.07 eV. DD-RSH-CAM's share of exact exchange falls from 100% at short range to 26% at long range, which is the inverse of the crystal's electronic permittivity, and is half way between at 0.4 Å. Where a band edge is made of d levels whose shell isn't full, DD-RSH-CAM's gap can be far too wide: by 1 to 3 eV in the monoxides from MnO to NiO (Liu et al., 2020, J. Phys.: Condens. Matter 32, 015502). In our tests it is 0.7 eV too wide in TiO₂, whose shell is empty, and in LiCoO₂, whose cobalt has no moment, it is 6.5 eV where HSE06 gives 4.2.", "As the Fermi level rises through the gap, the defect's charge seems to go from +1 to 0, then −3. (+1/0) lies 4.54 eV above the valence-band top and 1.70 eV below the conduction-band bottom. (0/−3) isn't settled, and came out 6.18 eV above the valence-band top and 0.06 eV below the conduction-band bottom. It takes more than one electron at once (negative U), and there the charge −1 lies 0.56 eV higher and −2 lies 0.34 eV higher.", "Counting from the valence-band top, the study from r²SCAN+rVV10's energies, in HSE06's gap of 4.7 eV, has (+1/0) at 3.81 eV. That puts (+1/0) 0.85 eV below HSE06's conduction-band bottom.", "At a charge of +1, it has 1 O at 1.08 Å. At a charge of 0, with one unpaired electron and 82% of the atoms' spin on one Mo, it has 1 O at 1.01 Å. At a charge of −3, with two unpaired electrons and 67% of the atoms' spin on two Mo, it has 2 Mo at 1.86 Å.", "At a charge of −2, DD-RSH-CAM leaves a force of 3.6 eV/Å, net of any in the perfect cell, on an atom of a localised state that misses being stable by 0.34 eV, so that state might gain up to some tenths of an eV by relaxing.", "That near the conduction-band bottom, and at so high a charge, (0/−3) may not lie in the gap at all, given the error of the correction for the cell's size.", "The remaining notes are on the crystal's structure and ground state.", "The crystal lies 22 meV per atom above another structure of this formula, one from the Materials Project in space group C2/c."]}, "run_times": {"this_property": ["Our DFT code, r²SCAN DFPT permittivity and Born charges with their ground state (66 atoms, 12 k-points, further k-points of its own for the field's response): 2.4 min on 16 vCPUs (AMD EPYC).", "Our DFT code, RPA@r²SCAN dielectric matrix at one q-point with its ground state (66 atoms, 1 k-point, 4,176 empty bands, 100 eV screening cutoff): 7.0 min on 16 vCPUs (AMD EPYC).", "Our DFT code, DD-RSH-CAM single point (66 atoms, 2×2×2 k-mesh): 5.3 min on 32 vCPUs (AMD EPYC).", "Our DFT code, DD-RSH-CAM's screened stand-in single point with band energies (66 atoms, 2×2×2 k-mesh, bands at 1 k-point): 6.4 min on 32 vCPUs (AMD EPYC).", "Our DFT code, r²SCAN single point (66 atoms, 12 k-points): 25 s on 4 vCPUs (AMD EPYC).", "Our DFT code, r²SCAN single point (66 atoms, 4×4×4 k-mesh): 26 s on 16 vCPUs (AMD EPYC).", "Our DFT code, r²SCAN single point with band energies, 3 runs (66 atoms): from 20 s (12 k-points, bands at 10 k-points) to 33 s (12 k-points, bands at 13 k-points) on 16 vCPUs (AMD EPYC), summing to 75 s.", "Our DFT code, HSE06 single point with band energies (66 atoms, 2×2×2 k-mesh, bands at 1 k-point): 5.0 min on 32 vCPUs (AMD EPYC).", "Our DFT code, r²SCAN DFPT Γ-point phonons, permittivity and Born charges with their ground state (66 atoms, 12 k-points, further k-points of its own for the field's response): 7.9 min on 16 vCPUs (AMD EPYC).", "pydefect, finite-size charge corrections, 23 runs: 2 to 3 s each on 4 vCPUs, summing to 53 s.", "Its runs, timed or not, include those on the perfect crystal, and the semilocal search for the defect's structures."]}}